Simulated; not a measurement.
{"formula": "CuMnTaO6", "space_group": "P4_2nm", "property": "band gap", "method": {"name": "HSE06, without phonons or spin–orbit coupling, but for the values that name the coupling", "program": "dft", "known_error": "In our tests on 44 magnetic insulators of 3d metals, HSE06 missed the measured gap, mostly an edge of absorption, by 0.7 eV on average, and was usually too wide."}, "notes": ["Whether the gap is direct is judged in the zone of the magnetic cell, which is twice as large as the crystal's primitive cell and folds its bands.", "That is with the moments along c, and is only an estimate, since a magnet's band edges may be other states in the two methods.", "The remaining notes are on the crystal's structure and ground state.", "r²SCAN binds monovalent Cu in oxides too weakly against divalent Cu and the metal, by about 0.1 eV for each Cu atom in our test against measurement. So it makes Cu₂O unstable against CuO and Cu, though the real one is stable.", "r²SCAN+U can choose the wrong magnetic order, or give one to a crystal that really has none."], "caution": "The crystal's structure or ground state is in some doubt; see the notes after the results.", "values": {"band_gap_eV": 1.87, "gap_type": "direct", "least_direct_gap_eV": 1.87, "band_gap_with_spin_orbit_eV": 1.86, "sizes_of_the_largest_moments_within_atomic_spheres_μB": {"Mn": 2.6, "Cu": 1.12, "O": 0.15}}, "structure": {"cell": {"a": 4.555, "c": 8.892}, "sites": [["Cu", "2a", 0, 0, 0], ["Mn", "2a", 0, 0, 0.3328], ["Ta", "2a", 0, 0, 0.6686], ["O", "4c", 0.193, 0.193, 0.4958], ["O", "4c", 0.1905, 0.1905, 0.1723], ["O", "4c", 0.2058, 0.2058, 0.8302]], "relaxed_in": "r²SCAN+U (U = 1.7 eV on Mn)", "starting_structure": "a calculated one from the Alexandria database"}, "ground_state": {"method": "r²SCAN+U", "program": "dft", "energy_above_hull_meV_per_atom": 54, "band_gap_eV": 0.69, "band_gap_with_spin_orbit_eV": 0.68, "magnetic_order": "antiferromagnetic"}, "notes_on_the_results": {"notes": ["The gap with spin–orbit coupling is HSE06's, less the 0.01 eV that the coupling takes from the gap in r²SCAN+U on this structure.", "The remaining notes are on the crystal's structure and ground state.", "In its magnetic order, a distortion shifts atoms by up to 0.01 Å, which is averaged out in the structure that is given."]}, "run_times": {"this_property": ["HSE06 single point with band energies (36 atoms, 30 k-points, bands at 8 k-points, spin-polarised): 2.0 min on 32 vCPUs (Intel Xeon)."]}}